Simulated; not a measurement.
{"formula": "C2H3ClOS", "space_group": "Pnma", "property": "band gap", "method": {"name": "HSE06, without phonons or spin–orbit coupling, but for the values that name the coupling", "program": "dft", "known_error": "In our tests on crystals of molecules or rare-gas atoms, HSE06's gap was 2 to 4.6 eV narrower than our G₀W₀'s and 3.8 narrower than one measured band gap, though 0.3 above one edge of absorption."}, "notes": ["HSE06's band edges were sought on its k-mesh, at points where the ground state's bands lie at or near their edges, and where its own levels pointed to a narrower gap. So a place that symmetry doesn't fix is usually taken from those bands, and is only rough.", "Coordinates of k are in the reciprocal axes of the conventional cell."], "values": {"band_gap_eV": 5.09, "gap_type": "direct", "valence_top_at": "near k = (0.42, 0, 0)", "conduction_bottom_at": "near k = (0.42, 0, 0)", "least_direct_gap_eV": 5.09, "band_gap_with_spin_orbit_eV": 5.09}, "structure": {"cell": {"a": 6.079, "b": 6.38, "c": 11.102}, "sites": [["C", "4c", 0.0724, 0.25, 0.0119], ["C", "4c", 0.4147, 0.25, 0.8583], ["H", "4c", 0.0933, 0.25, 0.6478], ["H", "8d", 0.1522, 0.6093, 0.3168], ["O", "4c", 0.4543, 0.25, 0.5739], ["S", "4c", 0.356, 0.25, 0.0174], ["Cl", "4c", 0.46, 0.25, 0.3382]], "relaxed_in": "r²SCAN+rVV10", "starting_structure": "a measured one from the Crystallography Open Database"}, "ground_state": {"method": "r²SCAN+rVV10", "program": "dft", "energy_above_hull_meV_per_atom": 214, "band_gap_eV": 4.18, "magnetic_order": "none"}, "notes_on_the_results": {"notes": ["Spin–orbit coupling doesn't change the gap in r²SCAN on this structure, and so is taken not to change HSE06's.", "The remaining notes are on the crystal's structure and ground state.", "Its volume ends 7% smaller than in the measured structure from which it began. The calculation leaves out thermal and zero-point expansion."]}, "run_times": {"this_property": ["HSE06 single point with band energies (32 atoms, 18 k-points, bands at 8 k-points): 14 s on 16 vCPUs (AMD EPYC).", "r²SCAN single point (32 atoms, 24 k-points): 7 s on 4 vCPUs (Intel Xeon).", "r²SCAN single point (32 atoms, 90 k-points): 4 s on 16 vCPUs (AMD EPYC).", "r²SCAN single point with band energies, 3 runs (32 atoms, 24 k-points): from 6 s (bands at 59 k-points) to 6 s (bands at 22 k-points) on 16 vCPUs, summing to 18 s.", "r²SCAN+SOC single point with band energies (32 atoms, 24 k-points, with a search for the band edges over many further k-points): 9 s on 16 vCPUs (AMD EPYC).", "Together these used 12 vCPU-minutes.", "Of these, the runs added for a study of the band edges with spin–orbit coupling (methods run: r²SCAN, r²SCAN+SOC) used 8.7 vCPU-minutes.", "A calculation may also rest on runs that weren't added for it."]}}